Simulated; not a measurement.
{"formula": "Ga7AlP8", "space_group": "F-43m", "property": "surface energy and band edges", "of": {"face": "(3 1 1)", "terminations": ["4 P, with Ga3Al at 0.41 Å beneath it as cut", "4 Ga, with 4 P at 0.41 Å beneath it as cut"]}, "method": {"name": "r²SCAN on a slab", "program": "dft"}, "notes": ["The cut breaks 11.1 Ga–P (2.36 Å) and 1.0 Al–P (2.36 Å) bonds per nm², for the two new faces together.", "The slab's two sides differ, so its energy and stress are their means, and any pair of numbers is in the order of the terminations.", "The slab is bare and stoichiometric. A learned potential (PET-OMat) chose its cut.", "The remaining notes are on the crystal's structure and ground state.", "The gap in r²SCAN is typically 20 to 30% too narrow, by our tests."], "caution": "Some of these results are doubtful; see the notes after them.", "values": {"mean_surface_energy_J_per_m2": null, "ionisation_energy_eV": null, "electron_affinity_eV": null}, "structure": {"cell": {"a": 10.912}, "sites": [["Ga", "4a", 0, 0, 0], ["Ga", "24g", 0.0001, 0.25, 0.25], ["Al", "4b", 0.5, 0.5, 0.5], ["P", "16e", 0.375, 0.375, 0.375], ["P", "16e", 0.875, 0.875, 0.875]], "relaxed_in": "r²SCAN", "starting_structure": "an ordered model of a disordered alloy, made by putting other elements into a structure from the Materials Project or the Crystallography Open Database and relaxing it with the learned potential PET-OMat", "slab": {"atoms": 96, "thickness_A": 19.7, "surface_cell": {"a": 7.72, "b": 13.36, "gamma": 106.8}}}, "ground_state": {"method": "r²SCAN", "program": "dft", "energy_above_hull_meV_per_atom": 2, "magnetic_order": "none"}, "notes_on_the_results": {"notes": ["As cut, the slab has an electric field inside, from a polar cut or from charge that passes between its sides, and it wasn't relaxed. Another termination of this face needn't have one. Such a field tilts a slab's levels, and makes its energy depend on its thickness. So its figures are unreliable, and none is given as a value."], "on_the_method": {"known_error": "None applies, since it gives no value."}}, "run_times": {"this_property": ["The learned potential PET-OMat, first guess at the structure, which DFT may not use (16 atoms): 8 s on 4 vCPUs (AMD EPYC).", "The learned potential PET-OMat, screening and relaxations of candidate slabs, 4 runs (at most 128 atoms): from 77 s (1 face) to 2.6 min (7 faces) on 16 vCPUs, summing to 7.0 min.", "r²SCAN single point, 14 runs: from 9 s (48 atoms, 9 k-points, cell with vacuum) to 4.6 min (96 atoms, 49 k-points, cell with vacuum) on 16 vCPUs (AMD EPYC), summing to 22 min.", "r²SCAN single point, 10 runs: from 15 s (16 atoms, 36 k-points) to 1.8 min (16 atoms, 539 k-points) on 4 vCPUs (AMD EPYC), summing to 5.5 min.", "r²SCAN single point (192 atoms, 20 k-points, cell with vacuum): 5.5 min on 32 vCPUs (AMD EPYC).", "r²SCAN relaxation in a fixed cell, 4 runs (cell with vacuum): from 11 s (32 atoms, 9 k-points, 5 steps) to 46 s (80 atoms, 6 k-points, 4 steps) on 16 vCPUs (AMD EPYC), summing to 96 s.", "r²SCAN single point with band energies, 2 runs (cell with vacuum): 28 s (48 atoms, 9 k-points, bands at 11 k-points) and 87 s (80 atoms, 6 k-points, bands at 14 k-points) on 16 vCPUs (AMD EPYC).", "r²SCAN single point with band energies (16 atoms, 3×3×3 k-mesh, bands at 1 k-point): 7 s on 4 vCPUs (AMD EPYC).", "HSE06 single point with band energies (16 atoms, 3×3×3 k-mesh, bands at 2 k-points): 21 s on 16 vCPUs (AMD EPYC).", "HSE06 single point, 2 runs (4 k-points, cell with vacuum): 3.3 min (32 atoms) and 8.5 min (48 atoms) on 16 vCPUs (AMD EPYC).", "Together these used 15 vCPU-hours.", "These runs were for 6 cuts of its faces together."]}}